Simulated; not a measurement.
{"formula": "Tl3NbSe3S", "space_group": "R3m", "property": "refractive index and optical absorption", "method": {"name": "r²SCAN with spin–orbit coupling, by independent particles, with the shift that would give HSE06's gap without the coupling, and without excitons, local fields or phonons", "program": "dft", "known_error": "In our tests it missed 15 measured gaps of compounds of Tl, Pb or Bi by 0.4 eV on average, mostly too low, and eight refractive indices were 4% too high."}, "notes": ["Each transition is smeared by 0.1 eV, which limits how well an onset is placed.", "The remaining notes are on the crystal's structure and ground state.", "The gap in r²SCAN+rVV10 is typically 20 to 30% too narrow, by our tests.", "With spin–orbit coupling a gap in r²SCAN+rVV10 is usually too narrow, so it needn't be nearer the real one than the gap without."], "structure": {"cell": {"a": 11.163, "c": 6.615}, "sites": [["Tl", "9b", 0.1596, 0.8404, 0], ["Nb", "3a", 0, 0, 0.6434], ["Se", "9b", 0.1184, 0.8816, 0.5278], ["S", "3a", 0, 0, 0.9854]], "relaxed_in": "r²SCAN+rVV10", "starting_structure": "a calculated one from the Open Quantum Materials Database"}, "values": {"refractive_index_at_long_wavelengths": 2.84, "electronic_permittivity": 8.08, "refractive_index_at_589_nm": 3.25, "birefringence_at_long_wavelengths": 0.016, "birefringence_at_589_nm": 0.008, "abbe_number": null, "onset_of_direct_absorption_at_1_per_μm_eV": 2.45, "onset_above_band_gap_eV": 0.2, "onset_of_direct_absorption_at_10_per_μm_eV": 2.77, "direct_absorption_at_589_nm_per_μm": 0, "efficiency_of_an_ideal_solar_cell_0.5_μm_thick_by_direct_absorption_percent": 12.6}, "ground_state": {"method": "r²SCAN+rVV10", "program": "dft", "energy_above_hull_meV_per_atom": 6, "magnetic_order": "none"}, "notes_on_the_results": {"notes": ["Every transition is moved up by 0.40 eV, which without the coupling would make the least direct gap 2.50 eV, as in HSE06. The coupling narrows r²SCAN's least direct gap by 0.13 eV, to 1.97 eV, which the shift makes 2.37 eV. It narrows r²SCAN's band gap by 0.25 eV, and the same change turns the 2.50 eV in HSE06 into 2.25 eV.", "The polarisations' onsets lie close together: their spread, from where one reaches 1 per μm to where all do, is 0.07 eV.", "Up to 9 eV, the mean ε₂, smoothed by 0.1 eV, has a peak of 13 at 3.5 eV.", "The mean index rises by 0.5505 from 656 to 486 nm, for an Abbe number of 4.1, which doesn't count, since the crystal absorbs at or near those wavelengths.", "Sunlight (AM1.5G) offers 9.8 mA/cm² above the band gap of 2.25 eV, of which a film 500 nm thick on a mirror, with no reflection at its front, absorbs 7.1 by direct transitions. With only the radiative loss of a perfect absorber with that gap, a film's efficiency would be 12.6%.", "Without the coupling, by the same functional and shift, absorption would reach 1 per μm at 2.53 eV, which is 0.03 eV above its band gap of 2.50 eV; the spread between polarisations would be 0.27 eV; the index at 589 nm would be 3.14; a film's efficiency would be 11.6%."]}, "run_times": {"this_property": ["r²SCAN single point, 2 runs (8 atoms): 6 s (54 k-points) and 11 s (6×6×6 k-mesh) on 4 vCPUs (AMD EPYC).", "r²SCAN single point with band energies, 2 runs (8 atoms, 54 k-points): 9 s (bands at 10 k-points) and 14 s (bands at 38 k-points) on 4 vCPUs (AMD EPYC).", "HSE06 single point with band energies (8 atoms, 54 k-points, bands at 2 k-points): 26 s on 16 vCPUs (AMD EPYC).", "r²SCAN+SOC single point with band energies (8 atoms, 54 k-points, with a search for the band edges over many further k-points): 10 s on 16 vCPUs (AMD EPYC).", "r²SCAN+SOC single point with independent-particle optics (8 atoms, 80 k-points, 5,120-point k-mesh for the optics, 202 bands): 9.1 min on 16 vCPUs (AMD EPYC).", "r²SCAN single point with independent-particle optics (8 atoms, 80 k-points, 5,120-point k-mesh for the optics, 101 bands): 2.0 min on 16 vCPUs (Intel Xeon).", "r²SCAN single point with independent-particle optics (8 atoms, 80 k-points, 101 bands, k·p interpolation between the k-points): 35 s on 4 vCPUs (AMD EPYC).", "Together these used 3.2 vCPU-hours."]}}